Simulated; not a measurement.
{"formula": "Ge4SiS6", "space_group": "Cc", "property": "surface energy and band edges", "of": {"face": "(2 0 1)", "terminations": ["S, with Ge (out of GeS) at 0.46 Å, Ge (out of GeS) at 1.09 Å, S at 1.51 Å, S at 2.45 Å and GeS at 2.91 Å beneath it as cut", "S, with Ge at 0.49 Å, Ge at 1.13 Å, S (out of GeS) at 1.43 Å, S at 1.64 Å, Si at 1.74 Å, S (out of GeS) at 2.11 Å, S at 2.46 Å and Ge at 2.95 Å beneath it as cut"]}, "method": {"name": "r²SCAN+rVV10 on a slab", "program": "dft"}, "notes": ["The cut isn't flat, but goes round some atoms.", "The cut breaks 0.9 Ge–S (2.49 Å) bonds per nm², besides 2.8 Ge–S (3.14 Å) contacts, for the two new faces together.", "The slab's two sides differ, so its energy and stress are their means, and any pair of numbers is in the order of the terminations.", "The slab is bare and stoichiometric. A learned potential (PET-OMat) chose its cut.", "The remaining notes are on the crystal's structure and ground state.", "The gap in r²SCAN+rVV10 is typically 20 to 30% too narrow, by our tests."], "caution": "Some of these results are doubtful; see the notes after them.", "values": {"mean_surface_energy_J_per_m2": null, "ionisation_energy_eV": null, "electron_affinity_eV": null}, "structure": {"cell": {"a": 13.762, "b": 6.585, "c": 12.298, "beta": 110.94}, "sites": [["Ge", "4a", 0, 0.0534, 0], ["Ge", "4a", 0.0424, 0.3742, 0.2851], ["Ge", "4a", 0.2261, 0.2797, 0.7194], ["Ge", "4a", 0.3701, 0.0943, 0.0613], ["Si", "4a", 0.3175, 0.2331, 0.2897], ["S", "4a", 0.0644, 0.2469, 0.4642], ["S", "4a", 0.2306, 0.2474, 0.11], ["S", "4a", 0.2505, 0.0004, 0.8622], ["S", "4a", 0.3068, 0.4968, 0.3863], ["S", "4a", 0.3717, 0.2288, 0.6609], ["S", "4a", 0.4812, 0.2301, 0.3225]], "relaxed_in": "r²SCAN+rVV10", "starting_structure": "a calculated one from the Alexandria database", "slab": {"atoms": 110, "thickness_A": 24.6, "surface_cell": {"a": 6.58, "b": 16.43, "gamma": 101.6}}}, "ground_state": {"method": "r²SCAN+rVV10", "program": "dft", "energy_above_hull_meV_per_atom": 123, "magnetic_order": "none"}, "notes_on_the_results": {"notes": ["As cut, the slab has an electric field inside, from a polar cut or from charge that passes between its sides, and it wasn't relaxed. Another termination of this face needn't have one. Such a field tilts a slab's levels, and makes its energy depend on its thickness. So its figures are unreliable, and none is given as a value."], "on_the_method": {"known_error": "None applies, since it gives no value."}}, "run_times": {"this_property": ["The learned potential PET-OMat, first guess at the structure, which DFT may not use (22 atoms): 12 s on 4 vCPUs (Intel Xeon).", "The learned potential PET-OMat, screening and relaxations of candidate slabs, 5 runs (at most 128 atoms): from 53 s (1 face) to 5.8 min (14 faces) on 16 vCPUs, summing to 13 min.", "r²SCAN+rVV10 single point, 26 runs: from 9 s (22 atoms, 32 k-points) to 7.8 min (110 atoms, 36 k-points, cell with vacuum) on 16 vCPUs (AMD EPYC), summing to 47 min.", "r²SCAN+rVV10 single point (44 atoms, 2 k-points, cell with vacuum): 24 s on 4 vCPUs (AMD EPYC).", "r²SCAN+rVV10 relaxation in a fixed cell, 2 runs (6 k-points, cell with vacuum, 6 steps): 31 s (44 atoms) and 57 s (66 atoms) on 16 vCPUs (AMD EPYC).", "r²SCAN+rVV10 single point with band energies (66 atoms, 8 k-points, bands at 14 k-points, cell with vacuum): 91 s on 16 vCPUs (AMD EPYC).", "r²SCAN+rVV10 single point with band energies, 2 runs (22 atoms, bands at 1 k-point): 15 s (15 k-points) and 19 s (24 k-points) on 4 vCPUs (AMD EPYC).", "HSE06 single point with band energies (22 atoms, 24 k-points, bands at 3 k-points): 19 s on 32 vCPUs (AMD EPYC).", "HSE06 single point (44 atoms, 2 k-points, cell with vacuum): 30 s on 16 vCPUs (AMD EPYC).", "Together these used 17 vCPU-hours.", "These runs were for 7 cuts of its faces together."]}}